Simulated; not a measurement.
{"series": "an adatom's exchange into the top layer, as the crystal changes (dopant: Bi; face: (001)-2×1; cover: none; strain: that of growth on Si)", "what_changes": "the crystal", "about": "These values are gathered from the members' own records, and the series may have further members that aren't given here. A pair of members is compared in the methods that have both. The methods disagree on it if two put it in opposite orders, each by more than any stated margin, and it's otherwise too close to tell if one is within that margin. Signs are counted likewise. A percentage is null where the mean size is within the margin. Agreement between methods doesn't show that they're right.", "quantities": [{"quantity": "the barrier from the lowest earlier minimum on the surface to the saddle, in eV", "methods_and_checks": ["Plane-wave PAW DFT on slabs in the DFT code, with no zero-point terms. A learned potential proposed the structures, r²SCAN+rVV10 converged them, and any other method is a single point on those. This sort of step hasn't been checked against measurements. Where 17 of our saddles' energies from the gas were set against experiments, mostly for small molecules on silicon and metals, r²SCAN+rVV10 was off by 0.38 eV on average (70% of their mean size), and too low in 16. On the same structures the error was 0.30 eV (55%) in rev-vdW-DF2, 0.28 eV (51%) in RPBE. RPBE has no dispersion term, so can put a state that dispersion binds, as it does a large adsorbed molecule, far too high. The methods' agreement is therefore also counted without it."], "members": [{"member": "Si", "note": "Its own record lists a doubt. ", "r²SCAN+rVV10": 1.34, "HSE06-D3(BJ)": 1.14, "rev-vdW-DF2": 1.08, "RPBE": 1.33}, {"member": "Si₀.₇₅Ge₀.₂₅", "note": "Its own record lists a doubt. ", "r²SCAN+rVV10": 1.32, "HSE06-D3(BJ)": 1.18, "rev-vdW-DF2": 1.01, "RPBE": 1.28}], "agreement": {"margin": 0.03, "all methods but RPBE": {"on_each_member's_sign": {"agree": 2, "disagree": 0}, "on_each_pair's_order": {"agree": 0, "disagree": 1}}, "all methods": {"on_each_member's_sign": {"agree": 2, "disagree": 0}, "on_each_pair's_order": {"agree": 0, "disagree": 1}}, "HSE06-D3(BJ) against r²SCAN+rVV10": {"on_each_member's_sign": {"agree": 2, "disagree": 0}, "on_each_pair's_order": {"agree": 0, "disagree": 0, "too_close_to_tell": 1}, "mean_difference": -0.17, "mean_absolute_difference_as_percent_of_the_mean_size": 12.8, "mean_absolute_difference_in_changes_between_members_as_percent_of_their_mean_size": null}, "rev-vdW-DF2 against r²SCAN+rVV10": {"on_each_member's_sign": {"agree": 2, "disagree": 0}, "on_each_pair's_order": {"agree": 0, "disagree": 0, "too_close_to_tell": 1}, "mean_difference": -0.285, "mean_absolute_difference_as_percent_of_the_mean_size": 21.4, "mean_absolute_difference_in_changes_between_members_as_percent_of_their_mean_size": null}, "RPBE against r²SCAN+rVV10": {"on_each_member's_sign": {"agree": 2, "disagree": 0}, "on_each_pair's_order": {"agree": 0, "disagree": 0, "too_close_to_tell": 1}, "mean_difference": -0.025, "mean_absolute_difference_as_percent_of_the_mean_size": 1.9, "mean_absolute_difference_in_changes_between_members_as_percent_of_their_mean_size": null}}}, {"quantity": "the largest rise on the whole way from the reactants to the products, any desorption included, in eV", "methods_and_checks": ["Plane-wave PAW DFT on slabs in the DFT code, with no zero-point terms. A learned potential proposed the structures, r²SCAN+rVV10 converged them, and any other method is a single point on those. This sort of step hasn't been checked against measurements. Where 17 of our saddles' energies from the gas were set against experiments, mostly for small molecules on silicon and metals, r²SCAN+rVV10 was off by 0.38 eV on average (70% of their mean size), and too low in 16. On the same structures the error was 0.30 eV (55%) in rev-vdW-DF2, 0.28 eV (51%) in RPBE. RPBE has no dispersion term, so can put a state that dispersion binds, as it does a large adsorbed molecule, far too high. The methods' agreement is therefore also counted without it."], "members": [{"member": "Si", "note": "Its own record lists a doubt. ", "r²SCAN+rVV10": 1.34, "HSE06-D3(BJ)": 1.14, "rev-vdW-DF2": 1.08, "RPBE": 1.33}, {"member": "Si₀.₇₅Ge₀.₂₅", "note": "Its own record lists a doubt. ", "r²SCAN+rVV10": 1.32, "HSE06-D3(BJ)": 1.18, "rev-vdW-DF2": 1.01, "RPBE": 1.28}], "agreement": {"margin": 0.03, "all methods but RPBE": {"on_each_member's_sign": {"agree": 2, "disagree": 0}, "on_each_pair's_order": {"agree": 0, "disagree": 1}}, "all methods": {"on_each_member's_sign": {"agree": 2, "disagree": 0}, "on_each_pair's_order": {"agree": 0, "disagree": 1}}, "HSE06-D3(BJ) against r²SCAN+rVV10": {"on_each_member's_sign": {"agree": 2, "disagree": 0}, "on_each_pair's_order": {"agree": 0, "disagree": 0, "too_close_to_tell": 1}, "mean_difference": -0.17, "mean_absolute_difference_as_percent_of_the_mean_size": 12.8, "mean_absolute_difference_in_changes_between_members_as_percent_of_their_mean_size": null}, "rev-vdW-DF2 against r²SCAN+rVV10": {"on_each_member's_sign": {"agree": 2, "disagree": 0}, "on_each_pair's_order": {"agree": 0, "disagree": 0, "too_close_to_tell": 1}, "mean_difference": -0.285, "mean_absolute_difference_as_percent_of_the_mean_size": 21.4, "mean_absolute_difference_in_changes_between_members_as_percent_of_their_mean_size": null}, "RPBE against r²SCAN+rVV10": {"on_each_member's_sign": {"agree": 2, "disagree": 0}, "on_each_pair's_order": {"agree": 0, "disagree": 0, "too_close_to_tell": 1}, "mean_difference": -0.025, "mean_absolute_difference_as_percent_of_the_mean_size": 1.9, "mean_absolute_difference_in_changes_between_members_as_percent_of_their_mean_size": null}}}, {"quantity": "the reaction energy, in eV", "methods_and_checks": ["Plane-wave PAW DFT on slabs in the DFT code, with no zero-point terms. A learned potential proposed the structures, r²SCAN+rVV10 converged them, and any other method is a single point on those. This sort of step hasn't been checked against measurements. Where 17 of our saddles' energies from the gas were set against experiments, mostly for small molecules on silicon and metals, r²SCAN+rVV10 was off by 0.38 eV on average (70% of their mean size), and too low in 16. On the same structures the error was 0.30 eV (55%) in rev-vdW-DF2, 0.28 eV (51%) in RPBE. RPBE has no dispersion term, so can put a state that dispersion binds, as it does a large adsorbed molecule, far too high. The methods' agreement is therefore also counted without it."], "members": [{"member": "Si", "note": "Its own record lists a doubt. ", "r²SCAN+rVV10": -0.12, "HSE06-D3(BJ)": -0.17, "rev-vdW-DF2": -0.13, "RPBE": 0.08}, {"member": "Si₀.₇₅Ge₀.₂₅", "note": "Its own record lists a doubt. ", "r²SCAN+rVV10": -0.24, "HSE06-D3(BJ)": -0.28, "rev-vdW-DF2": -0.26, "RPBE": -0.08}], "agreement": {"margin": 0.03, "all methods but RPBE": {"on_each_member's_sign": {"agree": 2, "disagree": 0}, "on_each_pair's_order": {"agree": 1, "disagree": 0}}, "all methods": {"on_each_member's_sign": {"agree": 1, "disagree": 1}, "on_each_pair's_order": {"agree": 1, "disagree": 0}}, "HSE06-D3(BJ) against r²SCAN+rVV10": {"on_each_member's_sign": {"agree": 2, "disagree": 0}, "on_each_pair's_order": {"agree": 1, "disagree": 0}, "mean_difference": -0.045, "mean_absolute_difference_as_percent_of_the_mean_size": 25.0, "mean_absolute_difference_in_changes_between_members_as_percent_of_their_mean_size": 8.3}, "rev-vdW-DF2 against r²SCAN+rVV10": {"on_each_member's_sign": {"agree": 2, "disagree": 0}, "on_each_pair's_order": {"agree": 1, "disagree": 0}, "mean_difference": -0.015, "mean_absolute_difference_as_percent_of_the_mean_size": 8.3, "mean_absolute_difference_in_changes_between_members_as_percent_of_their_mean_size": 8.3}, "RPBE against r²SCAN+rVV10": {"on_each_member's_sign": {"agree": 1, "disagree": 1}, "on_each_pair's_order": {"agree": 1, "disagree": 0}, "mean_difference": 0.18, "mean_absolute_difference_as_percent_of_the_mean_size": 100.0, "mean_absolute_difference_in_changes_between_members_as_percent_of_their_mean_size": 33.3}}}]}